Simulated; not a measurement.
{"formula": "K2PbNiO4", "space_group": "C2", "property": "band gap", "method": {"name": "HSE06, without phonons or spin–orbit coupling, but for the values that name the coupling", "program": "dft", "known_error": "In our tests on 44 magnetic insulators of 3d metals, HSE06 missed the measured gap, mostly an edge of absorption, by 0.7 eV on average, and was usually too wide."}, "notes": ["The least direct gap is taken within one spin.", "That is with the moments along c, and is only an estimate, since a magnet's band edges may be other states in the two methods.", "The remaining notes are on the crystal's structure and ground state.", "r²SCAN+U can choose the wrong magnetic order, or give one to a crystal that really has none."], "values": {"band_gap_eV": 1.76, "gap_type": "between opposite spins", "valence_top_at": "Γ", "conduction_bottom_at": "Γ", "least_direct_gap_eV": 1.86, "least_direct_gap_at": "Γ", "band_gap_with_spin_orbit_eV": 1.77, "sizes_of_the_largest_moments_within_atomic_spheres_μB": {"Ni": 1.64}}, "structure": {"cell": {"a": 7.869, "b": 7.39, "c": 5.966, "beta": 130.95}, "sites": [["K", "2a", 0, 0, 0], ["K", "2b", 0, 0.2366, 0.5], ["Pb", "2a", 0, 0.5167, 0], ["Ni", "2b", 0, 0.7631, 0.5], ["O", "4c", 0.163, 0.6898, 0.9111], ["O", "4c", 0.2435, 0.9089, 0.5827]], "relaxed_in": "r²SCAN+U (U = 2.4 eV on Ni)", "starting_structure": "a calculated one from the Alexandria database"}, "ground_state": {"method": "r²SCAN+U", "program": "dft", "energy_above_hull_meV_per_atom": 97, "band_gap_eV": 0.98, "band_gap_with_spin_orbit_eV": 0.99, "magnetic_order": "ferromagnetic"}, "notes_on_the_results": {"notes": ["The valence top is in the minority spin, and the conduction bottom in the other.", "The gap with spin–orbit coupling is HSE06's, plus the 0.01 eV that the coupling adds to the gap in r²SCAN+U on this structure."]}, "run_times": {"this_property": ["HSE06 single point with band energies (8 atoms, 60 k-points, bands at 6 k-points, spin-polarised): 75 s on 16 vCPUs (Intel Xeon)."]}}